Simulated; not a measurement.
{"formula": "TlPbCeCl6", "space_group": "P-31c", "property": "magnetic ordering temperature, exchange couplings and magnons", "method": {"name": "r²SCAN+U (U = 1 eV on Ce) fit to collinear orders' energies, with a classical Monte Carlo", "program": "The DFT code and UppASD 6.0.2", "known_error": "Our tests had too few crystals with such spins to give its error."}, "notes": ["These values belong to the calculated collinear order, which may well not be the real one, and another order would have others.", "The couplings are from the energies of collinear orders, with the relaxed crystal held. 9 runs were made, in cells of up to 36 atoms. The k-meshes have 9 to 18 points.", "The remaining notes are on the crystal's structure and ground state.", "In our tests on UO₂, CeO₂ and CeF₃, the gap in r²SCAN+U was about 1 to 3 eV too narrow (against the measured gaps in Chen and Kaltsoyannis, J. Phys. Chem. C 126, 11426, 2022; Lukens et al., Chemical Science, 2023; and Itoh et al., Journal of Luminescence, 2009).", "r²SCAN+U can choose the wrong magnetic order, or give one to a crystal that really has none."], "caution": "Some of these results are doubtful; see the notes after them.", "values": {"curie_temperature_K": null}, "structure": {"cell": {"a": 7.462, "c": 13.143}, "sites": [["Tl", "2b", 0, 0, 0], ["Pb", "2c", "1/3", "2/3", 0.25], ["Ce", "2d", "2/3", "1/3", 0.25], ["Cl", "12i", 0.0125, 0.3707, 0.6324]], "relaxed_in": "r²SCAN+U (U = 1 eV on Ce)", "starting_structure": "a calculated one from the Alexandria database"}, "ground_state": {"method": "r²SCAN+U", "program": "dft", "energy_above_hull_meV_per_atom": 51, "magnetic_order": "ferromagnetic", "kind_of_order_is_decided_in_this_method": false}, "notes_on_the_results": {"notes": ["The fit is too poor for any of the figures below to be given as a value. Such a misfit comes from couplings of more than two spins, from orbitals that are filled differently in different orders, or from longer couplings than could be fitted.", "They are fitted to E = −Σ J e·e over pairs of unit vectors, so a positive J favours parallel spins. There are 2 couplings, out to 7.9 Å, which take in those of longer bonds. Of the couplings, 1 is too small to tell from none, and taken as none. The fit misses the energies by 0.00 meV per spin, where those energies span 0.00 meV per spin. The spins are Ce 1.0 μB, by the orders' net moments. Spin–orbit coupling is left out, and the functional describes the f moments of Ce badly, so what follows may be far from the truth.", "No coupling reaches 0.01 meV, so its spins are as good as free, and there are no values.", "The remaining notes are on the crystal's structure and ground state.", "The magnetic order is undecided, since the lowest states are too close to rank with confidence. The spins lie 7.5 Å or more apart and hardly couple, so they would be paramagnetic at all but the lowest temperatures."]}, "run_times": {"this_property": ["r²SCAN+U single point, 2 runs (18 atoms, 18 k-points, spin-polarised): 85 s to 2.5 min each on 4 vCPUs (Intel Xeon).", "r²SCAN+U single point, 7 runs (36 atoms, spin-polarised): from 39 s (9 k-points) to 66 s (12 k-points) on 16 vCPUs (Intel Xeon), summing to 6.3 min.", "Together these used 1.9 vCPU-hours."]}}